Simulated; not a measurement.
{"formula": "CaIn2", "space_group": "Imma", "property": "orbital make-up of the electronic states", "method": {"name": "r²SCAN, with Löwdin's projections of the states", "program": "our DFT code", "known_error": "In our tests on 61 crystals, our DFT code and VASP agreed within 0.05 eV on a centre and 1 point on a share nine times in ten, but another choice of orbitals often changes a share by 10 to 60% of itself, and typically moves a centre by 0.1 eV, or by 0.3 for an early metal's d and 0.7 for a metal's p."}, "notes": ["Our DFT code projects the states on free atoms' orbitals, made orthogonal by Löwdin's method, and our own script averages over energy, so counts and shares are approximate.", "A shell's centre is the mean energy of the middle 80% of its filled states, over all its element's atoms, and its marks are the means around their 10% and 90% points. Its count includes its share of the bonds, so a formally empty shell has one too.", "Energies are from the Fermi level, and states are counted down to −17 eV. A shell may have gaps between its marks, so its centre is a mean and needn't be a level. Weight in a distant band can pull a mark far out, and the centre too.", "Densities of states are of both spins, and are converged to about 5%, except beside narrow peaks and in dips. Those at the Fermi level are averaged over about 0.1 eV, so beside a steep edge they take in its tail.", "The rest of the states lies in shells that aren't named, such as most elements' outer s, or in no orbital, as between the atoms. Most metals' empty p shells aren't projected on, so their neighbours' counts and shares take in part of that weight.", "The empty d shell of Ca is projected on for the shares, and not for the counts.", "The d shell of Ca is wide enough to take in part of the neighbours' states, so its weight at the Fermi level can be too high.", "These states are calculated without spin–orbit coupling, which would split In 5p."], "caution": "The crystal's structure or ground state is in some doubt; see the notes after the results.", "structure": {"cell": {"a": 4.971, "b": 7.729, "c": 8.531}, "sites": [["Ca", "4e", 0, 0.25, 0.0382], ["In", "8h", 0, 0.0516, 0.6624]], "relaxed_in": "r²SCAN", "starting_structure": "a calculated one from the Alexandria database"}, "values": {"filled_shells": {"In 5s": {"electrons_per_atom": 1.2, "centre_eV": -6.1, "lower_mark_eV": -8.5, "upper_mark_eV": -2.3}, "In 5p": {"electrons_per_atom": 2.5, "centre_eV": -2.8, "lower_mark_eV": -6.7, "upper_mark_eV": -0.7}}, "states_at_the_fermi_level_per_eV_per_atom": 0.35, "mean_states_per_eV_per_atom_in_ranges_from_the_fermi_level": {"−1.5 to 0 eV": 0.37, "−0.3 to 0 eV": 0.31, "0 to 0.3 eV": 0.42, "0 to 1.5 eV": 0.52}, "shares_at_the_fermi_level_percent": {"In 5p": 48, "Ca 3d": 31, "In 5s": 14, "the rest": 7}, "states_at_the_fermi_level_per_eV_per_atom_of_its_element": {"Ca 3d": 0.32, "In 5s": 0.072, "In 5p": 0.25}}, "ground_state": {"method": "r²SCAN", "program": "our DFT code", "energy_above_hull_meV_per_atom": 61, "magnetic_order": "none"}, "notes_on_the_results": {"notes": ["Within 1.5 eV of the Fermi level the density of states, per eV and atom and averaged over about 0.1 eV, is highest (0.65) at the upper end of that range. Within 1.5 eV of the Fermi level it is lowest (0.31) at −0.15 eV.", "The remaining notes are on the crystal's structure and ground state.", "The crystal lies 61 meV per atom above another structure of this formula, one from the Materials Project in space group P6_3/mmc."]}, "run_times": {"this_property": ["Our DFT code, r²SCAN single point with density of states, 2 runs (6 atoms, 8×8×8 k-mesh, 15×15×15 k-mesh for the density of states): 14 to 26 s each on 16 vCPUs.", "Of these, the runs added for the analysis of the shells (methods run: r²SCAN) used 3.7 vCPU-minutes.", "Of these, the runs added for the analysis of the Fermi level (methods run: r²SCAN) used 6.9 vCPU-minutes.", "A calculation may also rest on runs that weren't added for it."]}}